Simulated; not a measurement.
{"formula": "LaPd2Ga4", "space_group": "Pnma", "property": "plasma frequency and Fermi velocity", "method": {"name": "r²SCAN", "program": "The DFT code and BoltzTraP2 26.3.1", "known_error": "In our tests on 28 metals, its plasma frequencies missed the measured ones by 13% in the median and were mostly too high, most of all in the magnets Fe and FeSn, at 1.7 and 2.6 times the measured."}, "notes": ["BoltzTraP2 interpolated the bands from 1280 irreducible k-points. The sums over the Fermi surface are at 300 K, without spin–orbit coupling. The plasma frequency is Drude's, unscreened. All electrons are taken to have one mean free path λ, which isn't calculated. Correlations that make electrons heavier are left out."], "caution": "The crystal's structure or ground state is in some doubt; see the notes after the results.", "structure": {"cell": {"a": 17.468, "b": 4.276, "c": 6.972}, "sites": [["La", "4c", 0.1215, 0.25, 0.0152], ["Pd", "4c", 0.232, 0.25, 0.5477], ["Pd", "4c", 0.4638, 0.25, 0.8286], ["Ga", "4c", 0.0918, 0.25, 0.5], ["Ga", "4c", 0.3024, 0.25, 0.2324], ["Ga", "4c", 0.3144, 0.25, 0.8464], ["Ga", "4c", 0.4596, 0.25, 0.2419]], "relaxed_in": "r²SCAN", "starting_structure": "a calculated one from the Alexandria database"}, "values": {"plasma_frequency_eV": 4.05, "rms_fermi_velocity_1e5_m_per_s": 5.68, "resistivity_times_mean_free_path_1e-16_ohm_m2": 17.9, "lowest_plasma_frequency_eV": 3.04, "highest_plasma_frequency_eV": 5.38, "resistivity_times_mean_free_path_along_best_axis_1e-16_ohm_m2": 10.7, "resistivity_times_mean_free_path_along_worst_axis_1e-16_ohm_m2": 30.4}, "ground_state": {"method": "r²SCAN", "program": "dft", "energy_above_hull_meV_per_atom": 38, "magnetic_order": "none"}, "notes_on_the_results": {"notes": ["The plasma frequency is 5.38 eV along b, 3.31 along c and 3.04 along a, with a root mean square of 4.05. On their own k-mesh, these sums have 0.36 states per eV and atom at the Fermi level.", "The resistivity times λ is 10.7 × 10⁻¹⁶ Ω m² along b, 24.4 along c and 30.4 along a, with a harmonic mean of 17.9.", "The remaining notes are on the crystal's structure and ground state.", "The crystal's relaxation moved far from the starting structure."]}, "run_times": {"this_property": ["r²SCAN single point with band energies, 10 runs (28 atoms, 100 k-points): from 21 s (bands at 88 k-points) to 3.3 min (bands at 640 k-points) on 16 vCPUs, summing to 20 min.", "BoltzTraP2, band interpolation and Boltzmann transport, 5 runs (28 atoms, 14 bands): from 4 s (36 irreducible k-points) to 10 s (1,280 irreducible k-points) on 4 vCPUs (AMD EPYC), summing to 30 s.", "Together these used 5.5 vCPU-hours."]}}